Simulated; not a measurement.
{"formula": "Ni8Pt3Ga", "space_group": "Cm", "property": "Bader charges", "method": {"name": "r²SCAN, with Bader's analysis of the density", "program": "our DFT code", "known_error": "In our tests on over 100 crystals, our DFT code's and VASP's mean charges of an element differed by 0.01 e in the median, and by about 0.3 e at most, in perchlorates, where our DFT code's match a calculation with all the electrons."}, "notes": ["Sites are numbered by element in the order of the structure's list, and are given only where an element's atoms differ by 0.05 e or more.", "A Bader charge is not an oxidation state: in a salt it's usually smaller, and in an alloy it also counts how the atoms share the space.", "Our own script averages the atoms' charges, and gives any maximum of the density on a bond between two like atoms of a non-metal or metalloid to those atoms.", "Electrons between the atoms, as in an electride, count as an atom's unless the density has a maximum there.", "The values leave out spin–orbit coupling.", "The remaining notes are on the crystal's structure and ground state.", "r²SCAN can give a metal moments that are too large, or that the real one lacks, and can choose the wrong order."], "values": {"mean_charges_e": {"Ni": 0.14, "Pt": -0.58, "Ga": 0.58}, "charges_of_unlike_sites_e": {"Ni1": 0.12, "Ni2": 0.27, "Ni3": 0.25, "Ni4": 0.11, "Ni5": 0.04, "Ni6": -0.03, "Ni7": 0.16, "Ni8": 0.23, "Pt1": -0.6, "Pt2": -0.5, "Pt3": -0.62}, "mean_basin_volumes_Å3": {"Ni": 10.7, "Pt": 16.5, "Ga": 10.9}}, "structure": {"cell": {"a": 13.402, "b": 2.669, "c": 8.734, "beta": 110.98}, "sites": [["Ni", "2a", 0, 0, 0], ["Ni", "2a", -0.0001, 0, 0.5134], ["Ni", "2a", 0.1609, 0, 0.4226], ["Ni", "2a", 0.1652, 0, 0.9333], ["Ni", "2a", 0.3392, 0, 0.8539], ["Ni", "2a", 0.4985, 0, 0.764], ["Ni", "2a", 0.6604, 0, 0.1641], ["Ni", "2a", 0.8248, 0, 0.0817], ["Pt", "2a", 0.3258, 0, 0.3467], ["Pt", "2a", 0.4953, 0, 0.2465], ["Pt", "2a", 0.6667, 0, 0.6831], ["Ga", "2a", 0.8367, 0, 0.6069]], "relaxed_in": "r²SCAN", "starting_structure": "a calculated one from the Alexandria database"}, "ground_state": {"method": "r²SCAN", "program": "our DFT code", "energy_above_hull_meV_per_atom": 67, "magnetic_order": "ferromagnetic"}, "run_times": {"this_property": ["Our DFT code, r²SCAN single point with Bader charges (12 atoms, 756 k-points, spin-polarised): 2.8 min on 16 vCPUs (AMD EPYC)."]}}